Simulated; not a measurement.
{"property": "hyperfine couplings of a paramagnetic defect, as ESR and ENDOR would see them", "host": "wurtzite GaN", "formula": "GaN", "defect": "Sn on a site of Ga next to a vacancy of Ga", "symbol": "Sn_Ga–v_Ga", "charge": 1, "spin_S": "3/2", "method": "Every coupling is calculated by DFT, and not measured, in the plane-wave PAW program VASP 6.6.1 (a patched build), with the tensors as in Szász, Hornos, Marsman and Gali (Phys. Rev. B 88, 075202). Each is under its method's name: the screened hybrid HSE06; DD-PBE0, an unscreened hybrid with a share of 1/ε∞ = 0.184 of exact exchange (with ε∞ from r²SCAN in our DFT code); the meta-GGA r²SCAN; or the GGA PBEsol. With less exact exchange a trapped carrier tends to spread further. The cell has 156 sites, on r²SCAN's lattice from our DFT code, with the Γ point alone, a cutoff of 405 eV and the PAW files Ga_d_GW, N and Sn_d_GW. The starting structure and the spin came from an earlier search over sites, shapes and spins, in r²SCAN and HSE06 in our DFT code. HSE06 relaxed it at that spin, aiming at forces under 0.05 eV/Å. Each method was then made self-consistent at that one structure and spin, from HSE06's orbitals. To show the one k-point's error, which is probably smaller in the hybrids, PBEsol was also run on a 2×2×2 Monkhorst–Pack mesh. The contact term includes VASP's perturbative term for the core's polarisation at N, which VASP finds with a GGA's potential in every method. It leaves out the frozen core's polarisation at Ga and Sn. No zero-field splitting is given, since this method can't give one for spins on heavier atoms or on separate anions. The calculation is scalar-relativistic, with no spin–orbit coupling, and so has no g shift and no orbital term. It has no vibrations either. Nuclear spins, moments and abundances are from EasySpin's table, after Stone (IAEA INDC(NDS)-0658 and 0650).", "lab_check": "For nuclei other than transition-metal guests' own, the method passed its check against 73 measured couplings of 45 centres: HSE06's median error in a coupling's size was 7%, with 65 within 30%. DD-PBE0's was 7%, r²SCAN's 10% and PBEsol's 19%. HSE06's median error in 16 measured quadrupole couplings' sizes was 8%, and 58 of 71 centres had the point group of their source's model. Signs weren't checked, and many of the measured values were read from abstracts or from others' tables. Another 8 measured centres have no finished calculation.", "known_error": "In tests in HSE06 on a few centres, the largest coupling of the atom with the most spin changed by up to 7% in a cell twice as large (5 centres, in SiC, AlN, Si₃N₄ and HfO₂), by up to 3% with a higher cutoff and finer grids (9 centres), and by under 1% when relaxed further (10). In the first two of those tests, weaker couplings changed by up to 11% and 6%. All of those were at the Γ point. For five more centres in smaller cells of InGaZnO₄, In₂O₃ and ZnO, three of them at a mean-value point, the higher cutoff and finer grids changed none by over 4%. In narrower gaps the spin reaches further, and the errors are larger: for Se⁺ in Si, in PBEsol, 512 sites on a mesh changed the nearest Si's coupling by about 20%, and a weaker one by over a factor of two. Each PAW file was tested on a few small radicals or free ions, against all-electron X2C in PySCF in the same functional, with the coupling's operator by our own code. Each isotope below has VASP's error in a for the worst test with s-like spin, and for the worst with pure p or d spin, whose a comes from polarisation alone, where there was such a test. Those errors are percentages of the all-electron HSE06 value, and a positive one lies on the side away from zero. With p or d spin, much of r²SCAN's and PBEsol's difference from HSE06 in a is this error in the core's treatment, so b and the atoms' spins compare the functionals more fairly. The field gradients weren't tested in that way. Quadrupole couplings of B, Zn, Ga, Ge and In may be somewhat off. Searching 61 defects again, with three times the random moves, found a lower state at 7 of their 183 stable charges (4%).", "definitions": "Couplings are for H = S·A·I, with the state's whole spin S, and include the sign of the isotope's magnetic moment. The isotropic part a is the contact term. The axial part b is half of the dipolar principal value of largest size, so an axial tensor has a + 2b along its axis and a − b across it. At g = 2, 28.0 MHz splits a line by 1 mT. Vzz is the electric field gradient's principal value of largest size, and η is |Vxx − Vyy|/|Vzz|. In the methods other than HSE06, b and Vzz are from the principal values whose axes lie nearest to HSE06's. An atom's spin is the net spin, in electrons, of all the space that is nearer to it than to any other atom, so a vacancy's is shared among its neighbours. The parts by angular momentum are those within its PAW sphere, which misses much of a diffuse orbital and can take in some of a neighbour's. Places are in Å from the defect's middle. They and the axes are in the Cartesian frame of the primitive cell below. A small v is a vacancy.", "notes": ["Another state, with Sz = 1/2, was relaxed too, and in HSE06 lies 0.00 eV above this one, which is too close to tell which is the ground state. That one has opposed spins, and so is a mixture of spin states, whose own energies usually lie further apart."], "structure_in_HSE06": {"in_words": "One Sn lies on a 4-fold site of Ga, with 4 N at 1.99 to 2.08 Å. A 4-fold site of Ga is empty, 3.09 Å from the Sn.", "atoms_as_element_x_y_z_spin": ["Sn 0.00 0.89 1.26 0.00", "N 0.00 -1.01 0.68 0.10", "N 1.67 1.91 0.67 0.00", "N -1.67 1.91 0.66 0.00", "N 0.00 0.95 3.34 0.00", "N -1.81 -1.93 -1.98 0.87", "N 1.81 -1.93 -1.98 0.87", "N 0.00 1.21 -1.96 0.86"]}, "spin_on_all_atoms_by_element": {"HSE06": {"Ga": -0.03, "N": 3.03, "Sn": 0.0}, "DD-PBE0": {"Ga": -0.02, "N": 3.02, "Sn": 0.0}, "r²SCAN": {"Ga": -0.04, "N": 3.05, "Sn": 0.0}, "PBEsol": {"Ga": 0.02, "N": 2.98, "Sn": 0.0}, "PBEsol on the mesh": {"Ga": 0.02, "N": 2.98, "Sn": 0.0}}, "isotopes": {"¹¹⁹Sn": {"I": "1/2", "γ/2π_MHz/T": -15.966, "natural_abundance_percent": 8.59, "tests_on_radicals": {"with s-like spin": {"all_electron_a_in_HSE06_MHz": -4108, "VASP's_error_percent": {"HSE06": -2, "r²SCAN": -3, "PBEsol": 4}}, "with pure p spin": {"all_electron_a_in_HSE06_MHz": -1134, "VASP's_error_percent": {"HSE06": -9, "r²SCAN": -22, "PBEsol": 8}}, "VASP's_error_in_b_in_HSE06_percent": 0}}, "¹⁴N": {"I": "1", "γ/2π_MHz/T": 3.078, "Q_barn": 0.02044, "natural_abundance_percent": 99.632, "tests_on_radicals": {"with s-like spin": {"all_electron_a_in_HSE06_MHz": 127, "VASP's_error_percent": {"HSE06": 2, "r²SCAN": 13, "PBEsol": 5}}, "with pure p spin": {"all_electron_a_in_HSE06_MHz": 26.2, "VASP's_error_percent": {"HSE06": 6, "r²SCAN": 67, "PBEsol": 22}}, "VASP's_error_in_b_in_HSE06_percent": 3}}, "⁶⁹Ga": {"I": "3/2", "γ/2π_MHz/T": 10.248, "Q_barn": 0.171, "natural_abundance_percent": 60.108, "tests_on_radicals": {"with s-like spin": {"all_electron_a_in_HSE06_MHz": 1783, "VASP's_error_percent": {"HSE06": -1, "r²SCAN": -3, "PBEsol": 0}}, "with pure p spin": {"all_electron_a_in_HSE06_MHz": -310, "VASP's_error_percent": {"HSE06": 22, "r²SCAN": 31, "PBEsol": 5}}, "VASP's_error_in_b_in_HSE06_percent": -2}}}, "about_the_shells": "No symmetry was imposed on the runs. The approximate point group has those of the crystal's operations that keep the nearby atoms within 0.07 Å (0.2 Å in a flexible network, if its bonds match), and the main spins and their couplings within 15%, in HSE06 or on a mesh if one was run. Spins and tensors are averaged over it, since the supercell and its k-point often have less symmetry than the defect. Where they split like nuclei by more than that, the group found is too low. A shell is the nuclei of one element that lie about as far from the defect's middle and whose principal values match within about 5% of the largest, by symmetry or by chance. Its values are their mean, and its place, neighbours and axis are those of one of them. Only the defect's own atoms, those with the most spin and the most strongly coupled are given, and none that lies nearly as close to the defect's image in the next cell. The values are for one frozen structure, whose spin can be gathered on fewer atoms than ESR finds. A real centre that hops or tunnels between like distortions shows their average, and one on another of the host's sites may differ.", "approximate_point_group": "Cs", "shells": [{"nucleus": "¹¹⁹Sn", "count": 1, "role": "the defect's own", "place_Å": "0.00 0.89 1.26", "from_the_nearest_atom_with_the_most_spin_Å": 4.67, "neighbours": "4 N at 1.99 to 2.08 Å", "spin_on_each_atom": {"HSE06": -0.002, "DD-PBE0": -0.002, "r²SCAN": -0.002, "PBEsol": -0.001, "PBEsol on the mesh": 0.0}, "spin_in_its_sphere_in_HSE06": {"s": -0.001, "p": -0.001, "d": 0.001, "f": 0.001}, "isotropic_a_MHz": {"HSE06": 16.1, "DD-PBE0": 17.9, "r²SCAN": 27.1, "PBEsol": 31.0, "PBEsol on the mesh": 27.7}, "axial_b_MHz": {"HSE06": 0.65, "DD-PBE0": 0.72, "r²SCAN": 0.78, "PBEsol": 0.61, "PBEsol on the mesh": 0.69}, "principal_values_in_HSE06_MHz": [17.4, 16.0, 14.9]}, {"nucleus": "¹⁴N", "count": 2, "role": "the one with the most spin in HSE06", "place_Å": "1.81 -1.93 -1.98", "neighbours": "3 Ga at 1.93 to 1.94 Å", "spin_on_each_atom": {"HSE06": 0.866, "DD-PBE0": 0.843, "r²SCAN": 0.827, "PBEsol": 0.71, "PBEsol on the mesh": 0.721}, "spin_in_its_sphere_in_HSE06": {"s": 0.024, "p": 0.547}, "isotropic_a_MHz": {"HSE06": 11.9, "DD-PBE0": 10.9, "r²SCAN": 20.2, "PBEsol": 8.25, "PBEsol on the mesh": 8.35}, "core's_part_of_a_in_HSE06_MHz": -13.3, "axial_b_MHz": {"HSE06": 13.0, "DD-PBE0": 12.7, "r²SCAN": 12.6, "PBEsol": 10.5, "PBEsol on the mesh": 10.7}, "principal_values_in_HSE06_MHz": [37.9, -1.07, -1.01], "axis_of_b_in_HSE06": "0.81 -0.47 -0.34", "quadrupole_coupling_eQVzz/h_MHz": {"HSE06": 4.34, "DD-PBE0": 4.17, "r²SCAN": 3.98, "PBEsol": 2.93, "PBEsol on the mesh": 3.05}, "η_in_HSE06": 0.03}, {"nucleus": "¹⁴N", "count": 1, "place_Å": "0.00 1.21 -1.96", "from_the_nearest_atom_with_the_most_spin_Å": 3.63, "neighbours": "3 Ga at 1.93 to 1.95 Å", "spin_on_each_atom": {"HSE06": 0.857, "DD-PBE0": 0.83, "r²SCAN": 0.808, "PBEsol": 0.67, "PBEsol on the mesh": 0.689}, "spin_in_its_sphere_in_HSE06": {"s": 0.023, "p": 0.542}, "isotropic_a_MHz": {"HSE06": 11.8, "DD-PBE0": 10.7, "r²SCAN": 19.6, "PBEsol": 7.71, "PBEsol on the mesh": 7.93}, "core's_part_of_a_in_HSE06_MHz": -13.1, "axial_b_MHz": {"HSE06": 12.9, "DD-PBE0": 12.6, "r²SCAN": 12.4, "PBEsol": 9.96, "PBEsol on the mesh": 10.3}, "principal_values_in_HSE06_MHz": [37.5, -1.11, -1.11], "axis_of_b_in_HSE06": "0.00 0.94 -0.33", "quadrupole_coupling_eQVzz/h_MHz": {"HSE06": 4.25, "DD-PBE0": 4.06, "r²SCAN": 3.82, "PBEsol": 2.6, "PBEsol on the mesh": 2.8}, "η_in_HSE06": 0.01}, {"nucleus": "⁶⁹Ga", "count": 2, "place_Å": "1.67 1.91 -1.29", "from_the_nearest_atom_with_the_most_spin_Å": 3.91, "neighbours": "4 N at 1.92 to 1.95 Å", "spin_on_each_atom": {"HSE06": -0.005, "DD-PBE0": -0.004, "r²SCAN": -0.006, "PBEsol": -0.001, "PBEsol on the mesh": -0.001}, "spin_in_its_sphere_in_HSE06": {"s": -0.006, "p": -0.011, "d": 0.009}, "isotropic_a_MHz": {"HSE06": -35.8, "DD-PBE0": -34.4, "r²SCAN": -36.7, "PBEsol": -29.6, "PBEsol on the mesh": -28.9}, "axial_b_MHz": {"HSE06": -0.38, "DD-PBE0": -0.45, "r²SCAN": -0.34, "PBEsol": -0.67, "PBEsol on the mesh": -0.66}, "principal_values_in_HSE06_MHz": [-36.6, -35.4, -35.4], "axis_of_b_in_HSE06": "-0.55 0.15 0.82", "quadrupole_coupling_eQVzz/h_MHz": {"HSE06": -14.2, "DD-PBE0": -14.1, "r²SCAN": -13.7, "PBEsol": -13.4, "PBEsol on the mesh": -13.4}, "η_in_HSE06": 0.33}, {"nucleus": "⁶⁹Ga", "count": 2, "place_Å": "3.22 -0.86 -1.23", "from_the_nearest_atom_with_the_most_spin_Å": 1.93, "neighbours": "4 N at 1.93 to 1.95 Å", "spin_on_each_atom": {"HSE06": -0.005, "DD-PBE0": -0.004, "r²SCAN": -0.006, "PBEsol": -0.002, "PBEsol on the mesh": -0.002}, "spin_in_its_sphere_in_HSE06": {"s": -0.006, "p": -0.011, "d": 0.009}, "isotropic_a_MHz": {"HSE06": -35.1, "DD-PBE0": -33.7, "r²SCAN": -36.1, "PBEsol": -30.2, "PBEsol on the mesh": -30.0}, "axial_b_MHz": {"HSE06": -0.29, "DD-PBE0": -0.35, "r²SCAN": -0.23, "PBEsol": -0.55, "PBEsol on the mesh": -0.57}, "principal_values_in_HSE06_MHz": [-35.6, -35.0, -34.5], "quadrupole_coupling_eQVzz/h_MHz": {"HSE06": 9.45, "DD-PBE0": 9.34, "r²SCAN": 8.99, "PBEsol": 8.79, "PBEsol on the mesh": 8.79}, "η_in_HSE06": 0.34}, {"nucleus": "⁶⁹Ga", "count": 2, "place_Å": "1.58 -3.70 -1.24", "from_the_nearest_atom_with_the_most_spin_Å": 1.93, "neighbours": "4 N at 1.93 to 1.95 Å", "spin_on_each_atom": {"HSE06": -0.005, "DD-PBE0": -0.004, "r²SCAN": -0.007, "PBEsol": -0.002, "PBEsol on the mesh": -0.002}, "spin_in_its_sphere_in_HSE06": {"s": -0.006, "p": -0.011, "d": 0.009}, "isotropic_a_MHz": {"HSE06": -34.8, "DD-PBE0": -33.5, "r²SCAN": -36.1, "PBEsol": -30.6, "PBEsol on the mesh": -29.6}, "axial_b_MHz": {"HSE06": 0.29, "DD-PBE0": 0.28, "r²SCAN": 0.4, "PBEsol": 0.58, "PBEsol on the mesh": 0.58}, "principal_values_in_HSE06_MHz": [-35.4, -34.9, -34.3], "quadrupole_coupling_eQVzz/h_MHz": {"HSE06": 11.1, "DD-PBE0": 11.0, "r²SCAN": 10.6, "PBEsol": 10.3, "PBEsol on the mesh": 10.3}, "η_in_HSE06": 0.18}, {"nucleus": "⁶⁹Ga", "count": 2, "place_Å": "1.59 -1.81 -3.90", "from_the_nearest_atom_with_the_most_spin_Å": 1.94, "neighbours": "4 N at 1.93 to 1.94 Å", "spin_on_each_atom": {"HSE06": -0.001, "DD-PBE0": -0.001, "r²SCAN": -0.003, "PBEsol": 0.002, "PBEsol on the mesh": 0.002}, "spin_in_its_sphere_in_HSE06": {"s": -0.006, "p": -0.01, "d": 0.01}, "isotropic_a_MHz": {"HSE06": -33.1, "DD-PBE0": -31.9, "r²SCAN": -35.0, "PBEsol": -29.4, "PBEsol on the mesh": -29.2}, "axial_b_MHz": {"HSE06": 1.24, "DD-PBE0": 1.25, "r²SCAN": 1.2, "PBEsol": 1.29, "PBEsol on the mesh": 1.27}, "principal_values_in_HSE06_MHz": [-34.7, -33.9, -30.6], "axis_of_b_in_HSE06": "0.68 -0.39 0.62", "quadrupole_coupling_eQVzz/h_MHz": {"HSE06": 9.85, "DD-PBE0": 9.52, "r²SCAN": 8.92, "PBEsol": 7.62, "PBEsol on the mesh": 7.79}, "η_in_HSE06": 0.19}, {"nucleus": "⁶⁹Ga", "count": 1, "place_Å": "0.00 0.96 -3.90", "from_the_nearest_atom_with_the_most_spin_Å": 3.91, "neighbours": "4 N at 1.93 to 1.95 Å", "spin_on_each_atom": {"HSE06": -0.003, "DD-PBE0": -0.002, "r²SCAN": -0.004, "PBEsol": 0.001, "PBEsol on the mesh": 0.001}, "spin_in_its_sphere_in_HSE06": {"s": -0.005, "p": -0.01, "d": 0.01}, "isotropic_a_MHz": {"HSE06": -31.7, "DD-PBE0": -30.5, "r²SCAN": -33.2, "PBEsol": -27.2, "PBEsol on the mesh": -27.4}, "axial_b_MHz": {"HSE06": 1.04, "DD-PBE0": 1.04, "r²SCAN": 1.0, "PBEsol": 1.07, "PBEsol on the mesh": 1.07}, "principal_values_in_HSE06_MHz": [-33.3, -32.3, -29.6], "axis_of_b_in_HSE06": "0.00 0.82 0.58", "quadrupole_coupling_eQVzz/h_MHz": {"HSE06": 13.2, "DD-PBE0": 12.7, "r²SCAN": 11.9, "PBEsol": 9.95, "PBEsol on the mesh": 10.2}, "η_in_HSE06": 0.07}], "agreement_between_methods": {"about": "Each is against HSE06. The overlap is 1 − Σ|s − s′|/Σ(|s| + |s′|) over all atoms, and is 1 where their spins are the same. The counts and the mean are over the shells above that have a principal value of 5 MHz or more in HSE06, and the mean is of the changes' sizes, in the principal value whose axis lies nearest to that of HSE06's largest.", "DD-PBE0": {"overlap_of_the_atoms'_spins": 0.98, "shells_with_the_same_sign_of_a": "8 of 8", "same_strongest_shell": true, "mean_change_in_the_largest_principal_value_percent": 5}, "r²SCAN": {"overlap_of_the_atoms'_spins": 0.95, "shells_with_the_same_sign_of_a": "8 of 8", "same_strongest_shell": true, "mean_change_in_the_largest_principal_value_percent": 15}, "PBEsol": {"overlap_of_the_atoms'_spins": 0.84, "shells_with_the_same_sign_of_a": "8 of 8", "same_strongest_shell": false, "mean_change_in_the_largest_principal_value_percent": 25}}, "host_crystal": {"space_group": "P6_3mc", "primitive_cell_Å": ["3.1839 0.0000 0.0000", "-1.5920 2.7574 0.0000", "0.0000 0.0000 5.1846"], "supercell_matrix": [[3, -1, 1], [-2, -3, 2], [1, -2, -2]], "nearest_image_Å": 12.6}, "run_times": ["a rough start in PBEsol or PBEsol+U, an HSE06 relaxation, and the couplings in HSE06 and then in the three other methods, and in PBEsol on a mesh, in VASP (155 atoms): 9,758 s on 32 vCPUs (AMD EPYC).", "a rough start in PBEsol or PBEsol+U and an HSE06 relaxation of the other state, in VASP (155 atoms): 2,171 s on 32 vCPUs (AMD EPYC)."]}